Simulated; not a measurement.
{"formula": "Cs2Al2O(AsO4)2", "space_group": "P-1", "property": "Seebeck coefficient against doping and temperature", "of": {"carriers": "electrons"}, "method": {"name": "Boltzmann equation at a constant relaxation time, on r²SCAN's bands with spin–orbit coupling", "program": "The DFT code and BoltzTraP2 26.3.1", "known_error": "In our only tests with gaps over 1 eV in r²SCAN, on three oxides and TiCoSb, whose gaps reach 2.2 eV, it fell short of all 14 measured coefficients, typically by a third."}, "notes": ["BoltzTraP2 interpolated the bands from 170 k-points that symmetry leaves distinct, and misses further points near the edges by about 1 meV.", "Each mass is that of one parabolic band with as many electrons and the same conductivity or Seebeck coefficient.", "The values without an axis are for grains of all orientations side by side. In so low a symmetry the axes are the conductivity's principal ones, which are found anew at each doping and temperature.", "While one sign of carrier conducts, the coefficient depends on how the relaxation time changes with energy, and not on its length. The second set of values has scattering in proportion to the density of states, which in doped crystals missed measurements by more, nearly always falling short, and sometimes had the wrong sign.", "The highest power factor is sought among the dopings of 10¹⁷ to 10²¹ per cm³ that give the coefficient the carriers' own sign, and leave the Fermi level within 0.5 eV of the gap.", "Doping only moves the Fermi level in the static crystal's bands, which is crude at 10²¹ per cm³. Phonon drag and polarons are left out, and whether the crystal can be so doped or so heated isn't calculated.", "The remaining notes are on the crystal's structure and ground state.", "The gap in r²SCAN is typically 20 to 30% too narrow, by our tests."], "caution": "Some of these results are doubtful; see the notes after them.", "structure": {"cell": {"a": 5.028, "b": 7.25, "c": 8.212, "alpha": 95.26, "beta": 107.07, "gamma": 108.25}, "sites": [["Cs", "2i", 0.2141, 0.801, 0.6538], ["Al", "2i", 0.1659, 0.2329, 0.9751], ["As", "2i", 0.375, 0.6481, 0.2253], ["O", "1a", 0, 0, 0], ["O", "2i", 0.0431, 0.6805, 0.1926], ["O", "2i", 0.2887, 0.3984, 0.1777], ["O", "2i", 0.4017, 0.2492, 0.5745], ["O", "2i", 0.5075, 0.7516, 0.0736]], "relaxed_in": "r²SCAN", "starting_structure": "a calculated one from the Materials Cloud three-dimensional crystals database, as copied in the data set Massive Atomic Diversity"}, "values": {"net_doping_per_cm3": [1e+18, 1e+19, 1e+20, 1e+21], "seebeck_coefficient_microvolt_per_K": {"300 K": [-400, -210, -67, null], "600 K": [-491, -295, -122, null], "900 K": [-545, -348, -164, null]}, "seebeck_coefficient_with_scattering_by_density_of_states_microvolt_per_K": {"300 K": [-350, -166, -42, null], "600 K": [-441, -247, -84, null], "900 K": [-493, -297, -119, null]}, "seebeck_coefficient_by_axis_microvolt_per_K": {"best conducting": {"300 K": [-400, -210, -67, null], "600 K": [-491, -296, -123, null], "900 K": [-545, -348, -165, null]}, "second": {"300 K": [-400, -210, -67, null], "600 K": [-491, -295, -122, null], "900 K": [-545, -348, -164, null]}, "third": {"300 K": [-400, -210, -67, null], "600 K": [-490, -295, -122, null], "900 K": [-544, -347, -164, null]}}, "conductivity_over_relaxation_time_1e18_per_ohm_m_s": {"300 K": [0.057, 0.57, 5.4, null], "600 K": [0.055, 0.55, 5.2, null], "900 K": [0.053, 0.53, 5.1, null]}, "conductivity_over_relaxation_time_by_axis_1e18_per_ohm_m_s": {"best conducting": {"300 K": [0.06, 0.6, 5.7, null], "600 K": [0.058, 0.58, 5.5, null], "900 K": [0.056, 0.56, 5.4, null]}, "second": {"300 K": [0.057, 0.57, 5.4, null], "600 K": [0.055, 0.55, 5.3, null], "900 K": [0.053, 0.53, 5.1, null]}, "third": {"300 K": [0.053, 0.53, 5.0, null], "600 K": [0.051, 0.51, 4.9, null], "900 K": [0.049, 0.49, 4.7, null]}}, "fermi_level_above_the_conduction_band_bottom_eV": {"300 K": [-0.05, 0.02, 0.15, null], "600 K": [-0.17, -0.04, 0.14, null], "900 K": [-0.3, -0.11, 0.11, null]}, "conductivity_mass_in_electron_masses": {"300 K": [0.49, 0.5, 0.53, null], "600 K": [0.51, 0.52, 0.54, null], "900 K": [0.53, 0.54, 0.55, null]}, "seebeck_mass_in_electron_masses": {"300 K": [0.48, 0.49, 0.49, null], "600 K": [0.49, 0.49, 0.5, null], "900 K": [0.5, 0.5, 0.5, null]}, "highest_power_factor_over_relaxation_time_1e10_W_per_m_K2_s": {"300 K": 2.9, "600 K": 7.9, "900 K": 14}, "doping_at_that_power_factor_per_cm3": {"300 K": 3e+19, "600 K": 8e+19, "900 K": 1e+20}, "seebeck_coefficient_at_that_power_factor_microvolt_per_K": {"300 K": -130, "600 K": -135, "900 K": -138}, "gap_of_these_bands_eV": 4.79}, "ground_state": {"method": "r²SCAN", "program": "dft", "energy_above_hull_meV_per_atom": 0, "magnetic_order": "none"}, "notes_on_the_results": {"notes": ["The bands have a gap of 4.79 eV, against a gap of 4.79 eV without spin–orbit coupling.", "Within 0.3 eV of their bottom, the conduction bands have minima at Γ (one valley).", "A null Seebeck coefficient at one doping is where the Fermi level would lie over 0.5 eV beyond the gap, which wasn't calculated."]}, "run_times": {"this_property": ["r²SCAN+SOC single point with band energies, 3 runs (15 atoms, 45 k-points): from 21 s (bands at 32 k-points) to 38 s (bands at 93 k-points) on 16 vCPUs (AMD EPYC), summing to 94 s.", "BoltzTraP2, band interpolation and Boltzmann transport (15 atoms, 10 bands, 170 irreducible k-points): 8 s on 4 vCPUs (AMD EPYC).", "BoltzTraP2, band interpolation and search for valleys (15 atoms, 10 bands, 170 irreducible k-points): 5 s on 4 vCPUs (AMD EPYC).", "Together these used 26 vCPU-minutes."]}}